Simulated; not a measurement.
{"formula": "V9O17", "space_group": "P1", "property": "refractive index and optical absorption", "method": {"name": "r²SCAN+U by independent particles, moved to HSE06's gap, without excitons, local fields, phonons or spin–orbit coupling", "program": "dft", "known_error": "We have no test on magnets, and in our tests on 54 other crystals with direct gaps over 1.2 eV, it missed the refractive index measured below the gap by 3% on average."}, "notes": ["HSE06 can hold up moments and open a false gap in a compound that is really a metal, as many with one d electron or a mixed valence are.", "The onsets share the error of HSE06's gap. In our tests on seven magnetic oxides of Ti or V, HSE06's gap was 0.9 to 2.2 eV wider than the measured one.", "Coordinates of k are in the reciprocal axes of the conventional cell.", "The remaining notes are on the crystal's structure and ground state.", "In our tests on oxides, the gap in r²SCAN with a U missed measured ones by 0.5 eV on average, and was about as often too wide as too narrow.", "r²SCAN+U can choose the wrong magnetic order, or give one to a crystal that really has none."], "caution": "Some of these results are doubtful; see the notes after them.", "values": {"refractive_index_at_long_wavelengths": 3.41, "electronic_permittivity": 11.6, "refractive_index_at_589_nm": 2.54, "refractive_index_at_589_nm_by_polarisation": {"at 21° from b": 2.34, "at 40° from a": 2.49, "at 52° from c": 2.77}, "birefringence_at_long_wavelengths": 0.225, "birefringence_at_589_nm": 0.427, "abbe_number": null, "onset_of_direct_absorption_at_1_per_μm_eV": 1.05, "onset_above_band_gap_eV": 0.24, "onset_of_direct_absorption_at_10_per_μm_eV": 1.12, "direct_absorption_at_589_nm_per_μm": 40, "efficiency_of_an_ideal_solar_cell_0.5_μm_thick_by_direct_absorption_percent": 22.1}, "structure": {"cell": {"a": 5.459, "b": 6.96, "c": 14.544, "alpha": 96.26, "beta": 90.55, "gamma": 108.09}, "sites": [["V", "1a", 0, 0, 0], ["V", "1a", -0.0051, 0.496, 0.9968], ["V", "1a", 0.0992, 0.4933, 0.5642], ["V", "1a", 0.097, 1.0024, 0.57], ["V", "1a", 0.1383, 0.4011, 0.7694], ["V", "1a", 0.138, 0.9065, 0.7733], ["V", "1a", 0.241, 0.8793, 0.3444], ["V", "1a", 0.2491, 0.3836, 0.3387], ["V", "1a", 0.4127, 0.2847, 0.1187], ["V", "1a", 0.4116, 0.7871, 0.117], ["V", "1a", 0.5343, 0.7891, 0.6842], ["V", "1a", 0.5437, 0.2908, 0.689], ["V", "1a", 0.5851, 0.2034, 0.892], ["V", "1a", 0.5773, 0.7036, 0.8894], ["V", "1a", 0.6744, 0.1888, 0.4502], ["V", "1a", 0.6746, 0.6904, 0.4526], ["V", "1a", 0.8264, 0.0689, 0.2238], ["V", "1a", 0.8307, 0.5764, 0.2256], ["O", "1a", 0.0271, 0.8491, 0.4529], ["O", "1a", 0.0563, 0.6241, 0.1218], ["O", "1a", 0.1023, 0.2688, 0.0332], ["O", "1a", 0.1306, 0.5894, 0.3111], ["O", "1a", 0.1314, 0.1285, 0.7075], ["O", "1a", 0.1833, 0.2448, 0.2192], ["O", "1a", 0.1851, 0.7773, 0.6291], ["O", "1a", 0.2193, 0.0421, 0.8883], ["O", "1a", 0.2903, 0.7049, 0.7974], ["O", "1a", 0.2939, 0.0028, 0.0749], ["O", "1a", 0.3058, 0.5227, 0.4747], ["O", "1a", 0.3699, 0.1734, 0.3821], ["O", "1a", 0.3701, 0.4893, 0.6572], ["O", "1a", 0.3623, 0.6509, 0.9795], ["O", "1a", 0.4448, 0.1449, 0.5689], ["O", "1a", 0.4625, 0.9037, 0.2352], ["O", "1a", 0.4859, 0.4058, 0.8216], ["O", "1a", 0.5183, 0.5613, 0.145], ["O", "1a", 0.5425, 0.89, 0.4242], ["O", "1a", 0.5402, 0.0542, 0.7497], ["O", "1a", 0.6051, 0.5483, 0.334], ["O", "1a", 0.6201, 0.3277, 0.0051], ["O", "1a", 0.7002, 0.9877, 0.9235], ["O", "1a", 0.7042, 0.2833, 0.1923], ["O", "1a", 0.7218, 0.8243, 0.5898], ["O", "1a", 0.7677, 0.9404, 0.1012], ["O", "1a", 0.7843, 0.4759, 0.4994], ["O", "1a", 0.7878, 0.7787, 0.7729], ["O", "1a", 0.8649, 0.4129, 0.6815], ["O", "1a", 0.8829, 0.2129, 0.3575], ["O", "1a", 0.8862, 0.7141, 0.9543], ["O", "1a", 0.9352, 0.3548, 0.8678], ["O", "1a", 0.9636, 0.1975, 0.5386], ["O", "1a", 0.9532, 0.8742, 0.2676]], "relaxed_in": "r²SCAN+U (U = 1 eV on V)", "starting_structure": "a calculated one from the Materials Project"}, "ground_state": {"method": "r²SCAN+U", "program": "dft", "energy_above_hull_meV_per_atom": 9, "magnetic_order": "ferromagnetic"}, "notes_on_the_results": {"notes": ["Those differ slightly, which adds to the error of any difference between the runs, and can by itself fail a check.", "Every transition is moved up by 0.81 eV, which makes the least direct gap 1.04 eV, as in HSE06. The band gap in HSE06 is 0.81 eV, and without phonons nothing is absorbed between the two.", "The transition across r²SCAN+U's least direct gap, at a point near k = (0.12, 0.11, −0.53), is forbidden or nearly so: its Kane energy 2|p|²/m is under 0.01 eV. No transition at that point up to 3.0 eV higher has a mean Kane energy of 1 eV. But absorption is strong just above that gap, so the transition across the least direct gap doesn't describe the edge.", "The polarisations' onsets lie close together: their spread, from where one reaches 1 per μm to where all do, is 0.03 eV.", "Up to 8 eV, the mean ε₂, smoothed by 0.1 eV, has peaks of 12 at 1.8 eV and 6.7 at 5.3 eV.", "Light of 589 nm lies above the direct gap, so the index there is the real part of a complex one, which we haven't tested and which can change fast with the wavelength. The mean index doesn't rise from 656 nm to 486, where it is 3.10 and 1.83, so it has no Abbe number.", "Sunlight (AM1.5G) offers 53.6 mA/cm² above the band gap of 0.81 eV, of which a film 500 nm thick on a mirror, with no reflection at its front, absorbs 45.7 by direct transitions. With only the radiative loss of a perfect absorber with that gap, a film's efficiency would be 22.1%. That is as uncertain as the absorption near the edge.", "The shift exceeds the gap that it corrects, so the strength of the absorption near the edge is uncertain. Where that absorption is strong, the index is uncertain too, even at long wavelengths. In a magnet one shift for all transitions is crude, and those within an ion's own shell, which colour many such crystals, are missing."]}, "run_times": {"this_property": ["HSE06 single point with band energies, 2 runs (52 atoms, 18 k-points, bands at 11 k-points, spin-polarised): 5.3 to 7.8 min each on 32 vCPUs (AMD EPYC).", "PBEsol+U single point, 4 runs (52 atoms, 6 k-points, spin-polarised): 49 s to 2.1 min each on 4 vCPUs (AMD EPYC), summing to 5.6 min.", "PBEsol+U search for the lowest filling of the orbitals (52 atoms, 6 k-points, spin-polarised, light settings): 3.3 min on 16 vCPUs (AMD EPYC).", "PBEsol+U single point, 3 runs (52 atoms, 6 k-points, spin-polarised): 3.4 to 5.8 min each on 4 vCPUs (AMD EPYC), summing to 15 min.", "r²SCAN+U single point with independent-particle optics (52 atoms, 192 k-points, 96-point k-mesh for the optics, 446 bands, k·p interpolation between the k-points, spin-polarised): 7.6 min on 32 vCPUs (AMD EPYC).", "r²SCAN+U single point with independent-particle optics (52 atoms, 192 k-points, 1 k-point for the optics, 148 empty bands, spin-polarised): 39 min on 32 vCPUs (AMD EPYC).", "Together these used 34 vCPU-hours."]}}